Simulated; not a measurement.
{"formula": "V4O7F5", "space_group": "P1", "property": "refractive index and optical absorption", "method": {"name": "r²SCAN+U by independent particles, moved to HSE06's gap, without excitons, local fields, phonons or spin–orbit coupling", "program": "dft", "known_error": "We have no test on magnets, and in our tests on 54 other crystals with direct gaps over 1.2 eV, it missed the refractive index measured below the gap by 3% on average."}, "notes": ["In a magnet one shift for all transitions is crude, and those within an ion's own shell, which colour many such crystals, are missing.", "The onsets share the error of HSE06's gap. In our tests on seven magnetic oxides of Ti or V, HSE06's gap was 0.9 to 2.2 eV wider than the measured one.", "The remaining notes are on the crystal's structure and ground state.", "r²SCAN+U can choose the wrong magnetic order, or give one to a crystal that really has none.", "A U can give moments to a compound with one d electron that really has none, as it does the metal SrVO₃, and VO₂, whose ions really pair."], "structure": {"cell": {"a": 5.148, "b": 5.251, "c": 8.936, "alpha": 72.91, "beta": 90.06, "gamma": 61.37}, "sites": [["V", "1a", 0, 0, 0], ["V", "1a", 0.2091, 0.4792, 0.7506], ["V", "1a", 0.4517, 0.9634, 0.5052], ["V", "1a", 0.7478, 0.4568, 0.2634], ["O", "1a", 0.1032, 0.2657, 0.3568], ["O", "1a", 0.1027, 0.2623, 0.9322], ["O", "1a", 0.1437, 0.774, 0.8975], ["O", "1a", 0.2545, 0.2643, 0.646], ["O", "1a", 0.3068, 0.7564, 0.6053], ["O", "1a", 0.6392, 0.7778, 0.3905], ["O", "1a", 0.7495, 0.2635, 0.1524], ["F", "1a", 0.277, 0.7589, 0.1864], ["F", "1a", 0.602, 0.2807, 0.4309], ["F", "1a", 0.6152, 0.2565, 0.8666], ["F", "1a", 0.7683, 0.7691, 0.1082], ["F", "1a", 0.7858, 0.7835, 0.6757]], "relaxed_in": "r²SCAN+U (U = 1 eV on V)", "starting_structure": "a calculated one from the Materials Project"}, "values": {"refractive_index_at_long_wavelengths": 2.13, "electronic_permittivity": 4.52, "refractive_index_at_589_nm": 2.3, "refractive_index_at_589_nm_by_polarisation": {"at 39° from a": 2.05, "at 27° from c": 2.29, "at 39° from b": 2.53}, "birefringence_at_long_wavelengths": 0.304, "birefringence_at_589_nm": 0.488, "abbe_number": null, "onset_of_direct_absorption_at_1_per_μm_eV": 2.71, "onset_above_band_gap_eV": 0.0, "onset_of_direct_absorption_at_10_per_μm_eV": 2.74, "direct_absorption_at_589_nm_per_μm": 0, "efficiency_of_an_ideal_solar_cell_0.5_μm_thick_by_direct_absorption_percent": 8.7}, "ground_state": {"method": "r²SCAN+U", "program": "dft", "energy_above_hull_meV_per_atom": 15, "magnetic_order": "antiferromagnetic"}, "notes_on_the_results": {"notes": ["Every transition is moved up by 1.25 eV, which makes the least direct gap 2.71 eV, as in HSE06. That is also its band gap.", "The transition across r²SCAN+U's least direct gap is weak: its Kane energy 2|p|²/m is 0.20 eV, as a mean over polarisations. The first transition at that point whose mean Kane energy is 1 eV or more lies 2.95 eV higher. But absorption is strong just above that gap, so the transition across the least direct gap doesn't describe the edge.", "Some polarisation reaches 1 per μm at 2.71 eV, and at 4.19 eV all of them do, a spread of 1.48 eV. The first polarisation lies at 43° from a and the last at 28° from c, 84° apart.", "Up to 10 eV, the mean ε₂, smoothed by 0.1 eV, has peaks of 4.5 at 2.8 eV and 7.1 at 5.8 eV.", "The mean index rises by 0.3131 from 656 to 486 nm, for an Abbe number of 4.2, which doesn't count, since the crystal absorbs at or near those wavelengths.", "Sunlight (AM1.5G) offers 3.9 mA/cm² above the band gap of 2.71 eV, of which a film 500 nm thick on a mirror, with no reflection at its front, absorbs 3.9. With only the radiative loss of a perfect absorber with that gap, a film's efficiency would be 8.7%."]}, "run_times": {"this_property": ["HSE06 single point with band energies (32 atoms, 16 k-points, bands at 4 k-points, spin-polarised): 87 s on 16 vCPUs (Intel Xeon).", "r²SCAN+U single point with independent-particle optics (32 atoms, 112 k-points, 258 bands, k·p interpolation between the k-points, spin-polarised): 7.0 min on 16 vCPUs (Intel Xeon).", "r²SCAN+U single point with independent-particle optics (32 atoms, 112 k-points, 1 k-point for the optics, 81 empty bands, spin-polarised): 3.0 min on 16 vCPUs (Intel Xeon).", "Together these used 3.1 vCPU-hours."]}}